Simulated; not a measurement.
{"formula": "Cs2Be2O3", "space_group": "P2_1/c", "property": "relaxed structure and formation energy", "method": {"name": "r²SCAN", "program": "dft", "known_error": "On oxides and halides in our tests, it missed measured formation enthalpies by 0.07 eV per atom and volumes by 1% on average. Its competing phases and elements may have used any of our builds. Put on one zero, their energies agreed within 0.13 meV per atom in nine of ten, but about one magnetic run in fifty ended in another state."}, "notes": ["A learned potential took the relaxation's first steps, and DFT finished it. No distortion of lower symmetry was looked for, except any that an order of spins or orbitals brings, so the crystal may be unstable against one.", "The hull is built from a list of measured and predicted phases of these elements, in the same method. Most of those were relaxed by a learned potential and then loosely by DFT, which in a few left the potential's cell as it was.", "A label such as O1 counts that element's sites, in the structure's order.", "The formation energy is relative to bcc Cs, hcp Be and O₂ molecules.", "The gap in r²SCAN is typically 20 to 30% too narrow, by our tests."], "structure": {"cell": {"a": 4.967, "b": 9.46, "c": 6.77, "beta": 115.24}, "sites": [["Cs", "4e", 0.2299, 0.1542, 0.4326], ["Be", "4e", 0.3014, 0.5041, 0.5016], ["O", "2a", 0, 0, 0], ["O", "4e", 0.3943, 0.5477, 0.3151]], "relaxed_in": "r²SCAN", "before_relaxation": {"source": "a calculated one, made by putting other elements into a structure from the Materials Project or the Crystallography Open Database and relaxing it with the learned potential PET-OMat", "space_group": "P2_1/c", "cell": {"a": 5.022, "b": 9.405, "c": 6.924, "beta": 114.11}, "sites": [["Cs", "4e", 0.2176, 0.1529, 0.4208], ["Be", "4e", 0.3013, 0.5044, 0.5019], ["O", "2a", 0, 0, 0], ["O", "4e", 0.397, 0.542, 0.3153]]}}, "values": {"formation_energy_eV_per_atom": -2.248, "energy_above_hull_meV_per_atom": 25, "cohesive_energy_eV_per_atom": 4.75, "band_gap_eV": 3.8, "gap_is_direct": false, "least_direct_gap_eV": 3.98, "density_g_per_cm3": 3.83, "volume_Å3_per_atom": 20.55, "magnetic_order": "none", "dimensions_of_bonding": 3, "is_polar": false, "nearest_neighbours_Å": {"Be–O": 1.49, "Cs–O": 3.0}, "neighbours": {"Cs": "6 O at 3.00 to 3.56 Å and 3 Be (1 at 3.32, 1 at 3.34 and 1 at 3.43 Å) [1 more O at 3.96 Å]", "Be": "3 O (1 at 1.49 and 2 at 1.57 Å) [BeO₃ trigonal plane]", "O1": "2 Be at 1.49 Å (180° apart) and 4 Cs (2 at 3.03 and 2 at 3.56 Å)", "O2": "2 Be at 1.57 Å (78° apart) and 4 Cs at 3.00 to 3.41 Å"}, "shortest_distances_of_other_pairs_Å": {"Be–Be": 1.98, "Cs–Cs": 3.8}, "lowest_mixture_of_other_formulas": [{"formula": "Cs4Be3O5", "space_group": "C2/c", "share_of_atoms": 0.857, "formation_energy_eV_per_atom": -2.132, "structure_is_by_analogy": true}, {"formula": "BeO", "space_group": "P6_3mc", "share_of_atoms": 0.143, "formation_energy_eV_per_atom": -2.978, "structure_is_from": "the Materials Project"}], "energy_above_that_mixture_meV_per_atom": 5}, "notes_on_the_results": {"notes": ["Through its 3 O, Be shares an edge with 1 Be, and a corner with 1 Be (Be–O–Be 180°). That count leaves out Cs.", "The strongest bonds, judged by their lengths, form a three-dimensional network, which would be layers without the Cs–O bonds of 3.41 Å or more.", "The crystal lies 25 meV per atom above another structure of this formula, one built by analogy with a form of Rb₂Fe₂O₃, in space group Pnma. That structure has a formation energy of −2.272 eV per atom and 17.7 Å³ per atom, and is listed with 28 atoms in its primitive cell. On its own mesh of k-points, that structure's gap is 3.5 eV in r²SCAN.", "No moments survive from a start with parallel spins.", "The band gap is indirect, from a point near k = (0.48, 0, −0.26) to Γ. The least direct gap lies at Γ. Here k is in the reciprocal axes of the conventional cell."]}, "run_times": {"relaxation_and_ground_state": ["r²SCAN single point, 2 runs (14 atoms): 14 s (40 k-points, spin-polarised) and 19 s (144 k-points) on 4 vCPUs (Intel Xeon 6975P-C).", "r²SCAN relaxation (14 atoms, 40 k-points, 6 steps): 10 s on 4 vCPUs (Intel Xeon 6975P-C).", "r²SCAN single point with band energies, 3 runs (14 atoms, 40 k-points): from 7 s (bands at 15 k-points) to 16 s (bands at 89 k-points) on 4 vCPUs, summing to 34 s.", "Together these used 5.1 vCPU-minutes."]}}